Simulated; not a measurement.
{"formula": "Cs2Tb2HfTe6", "space_group": "C2/m", "property": "relaxed structure and formation energy", "method": {"name": "r²SCAN+rVV10", "program": "our DFT code"}, "notes": ["A learned potential took the relaxation's first steps, and DFT finished it. No distortion of lower symmetry was looked for, except any that an order of spins or orbitals brings, so the crystal may be unstable against one.", "The values with spin–orbit coupling rest on a further run, with no atom moved. All the others leave it out. In our tests on six compounds, our DFT code and VASP differed by 0.01 eV per atom on average in the coupling's effect on the formation energy.", "The hull is built from a list of measured and predicted phases of these elements, in the same method. Most of those were relaxed by a learned potential and then loosely by DFT, which in a few left the potential's cell as it was.", "A label such as Te1 counts that element's sites, in the structure's order.", "The formation energy is relative to bcc Cs, hcp Tb (taken without spin, though weak 5d moments would lower that metal by about 20 meV per atom in r²SCAN with 4f frozen), hcp Hf and trigonal Te.", "Our list of phases has no other structure of this formula, so none was compared.", "Tb is calculated as trivalent, with its 4f electrons held in the core, so their moment and levels are left out. Its PAW file is pslibrary's, regenerated with an added f projector that was set by agreement with VASP.", "Holding 4f in the core leaves false steps in formation energy from one lanthanide to the next. The energy above the hull mostly cancels these steps. A frozen 4f shell overstates the lanthanides' contraction. In our r²SCAN tests against measured cells, insulators' volumes were typically 2% too large with Pr or Nd and 1 to 2% too small with Dy to Tm, against 0.5% too large with Y, La or Lu.", "Without spin–orbit coupling, a narrow gap in r²SCAN+rVV10 of a compound of Sb, Te, Hg or Tl can be too wide as well as too narrow.", "With spin–orbit coupling a gap in r²SCAN+rVV10 is usually too narrow, so it needn't be nearer the real one than the gap without.", "Its values with spin–orbit coupling are our DFT code's without it, plus the changes that VASP finds in r²SCAN, since our DFT code can't add it with our PAW files that hold 4f electrons in the core."], "values": {"formation_energy_eV_per_atom": -1.466, "energy_above_hull_meV_per_atom": 17, "band_gap_eV": 1.1, "gap_is_direct": false, "least_direct_gap_eV": 1.64, "density_g_per_cm3": 5.77, "volume_Å3_per_atom": 39.95, "magnetic_order_without_4f_moments": "none", "formation_energy_with_spin_orbit_eV_per_atom": -1.452, "band_gap_with_spin_orbit_eV": 0.79, "least_direct_gap_with_spin_orbit_eV": 1.28, "dimensions_of_bonding": 3, "is_polar": false, "nearest_neighbours_Å": {"Hf–Te": 2.91, "Tb–Te": 3.08, "Cs–Te": 3.76}, "neighbours": {"Cs": "6 Te (2 at 3.76, 2 at 3.78 and 2 at 3.79 Å)", "Tb": "6 Te (4 at 3.08 and 2 at 3.09 Å) [TbTe₆ octahedron, angles 84 to 93°]", "Hf": "6 Te (4 at 2.91 and 2 at 2.92 Å) [HfTe₆ octahedron]", "Te1": "1 Hf at 2.92 Å, 2 Tb at 3.08 Å and 2 Cs at 3.76 Å", "Te2": "1 Hf at 2.91 Å, 2 Tb at 3.08 and 3.09 Å and 2 Cs at 3.78 and 3.79 Å"}, "lowest_mixture_of_other_formulas": [{"formula": "CsTbTe2", "space_group": "P6_3/mmc", "share_of_atoms": 0.727, "formation_energy_eV_per_atom": -1.671, "structure_is_by_analogy": true}, {"formula": "HfTe2", "space_group": "P-3m1", "share_of_atoms": 0.273, "formation_energy_eV_per_atom": -0.981, "structure_is_from": "the Materials Project"}], "energy_above_that_mixture_meV_per_atom": 17}, "structure": {"cell": {"a": 7.501, "b": 12.966, "c": 9.418, "beta": 106.33}, "sites": [["Cs", "4g", 0, 0.1722, 0], ["Tb", "4h", 0, 0.3321, 0.5], ["Hf", "2c", 0, 0, 0.5], ["Te", "4i", 0.2521, 0, 0.3129], ["Te", "8j", 0.2265, 0.1565, 0.6893]], "relaxed_in": "r²SCAN+rVV10", "before_relaxation": {"source": "a calculated one from the Alexandria database", "space_group": "C2/m", "cell": {"a": 7.584, "b": 13.083, "c": 9.538, "beta": 106.17}, "sites": [["Cs", "4g", 0, 0.1714, 0], ["Tb", "4h", 0, 0.3321, 0.5], ["Hf", "2c", 0, 0, 0.5], ["Te", "4i", 0.2519, 0, 0.315], ["Te", "8j", 0.2248, 0.1565, 0.6871]]}}, "notes_on_the_results": {"notes": ["Through its 6 Te, Tb shares edges with 3 Tb and 3 Hf. Through its 6 Te, Hf shares edges with 6 Tb. That count leaves out Cs.", "No moments survive from a start with parallel spins.", "The band gap is indirect, from Γ to the zone-boundary point k = (0, 1, 0). The least direct gap lies at Γ. Here k is in the reciprocal axes of the conventional cell.", "In VASP's r²SCAN, the gap with spin–orbit coupling is 0.82 eV, against 1.13 eV without it. Its band edges weren't searched for again with spin–orbit coupling, so its gap with that may be too wide."], "on_the_method": {"known_error": "On compounds with a large volume per atom in our tests, it missed measured formation enthalpies by 0.06 eV per atom and volumes by 1.7% on average. Its competing phases and elements may have used any of our builds. Put on one zero, their energies agreed within 0.13 meV per atom in nine of ten, but about one magnetic run in fifty ended in another state."}}, "run_times": {"relaxation_and_ground_state": ["The learned potential PET-OMat, first guess at the structure, which DFT may not use (11 atoms): 8 s on 4 vCPUs (Intel Xeon).", "Our DFT code, r²SCAN+rVV10 single point (11 atoms, 3×3×3 k-mesh, spin-polarised): 52 s on 4 vCPUs (Intel Xeon).", "Our DFT code, r²SCAN+rVV10 relaxation, 2 runs (11 atoms): 10 s (100 k-points, 2 steps) and 29 s (3×3×3 k-mesh, 6 steps) on 16 vCPUs (Intel Xeon).", "Our DFT code, r²SCAN+rVV10 single point with band energies (11 atoms, 3×3×3 k-mesh, bands at 77 k-points): 16 s on 16 vCPUs (Intel Xeon).", "Our DFT code, r²SCAN+rVV10 single point with band energies (11 atoms, 3×3×3 k-mesh, bands at 20 k-points): 46 s on 4 vCPUs (Intel Xeon)."]}}